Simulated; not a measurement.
{"formula": "La3Ir2Zn9", "space_group": "Immm", "property": "orbital make-up of the electronic states", "method": {"name": "r²SCAN, with Löwdin's projections of the states", "program": "our DFT code", "known_error": "In our tests on 61 crystals, our DFT code and VASP agreed within 0.05 eV on a centre and 1 point on a share nine times in ten, but another choice of orbitals often changes a share by 10 to 60% of itself, and typically moves a centre by 0.1 eV, or by 0.3 for an early metal's d and 0.7 for a metal's p."}, "notes": ["Our DFT code projects the states on free atoms' orbitals, made orthogonal by Löwdin's method, and our own script averages over energy, so counts and shares are approximate.", "A shell's centre is the mean energy of the middle 80% of its filled states, over all its element's atoms, and its marks are the means around their 10% and 90% points. Its count includes its share of the bonds, so a formally empty shell has one too.", "In our tests against measurement (in arXiv:1505.05245 and arXiv:2007.11150), r²SCAN put the d states of Zn and Cd 1.6 to 3.2 eV too high.", "Energies are from the Fermi level, and states are counted down to −12 eV, or −17 for La 5d and Zn 3d. A shell may have gaps between its marks, so its centre is a mean and needn't be a level. Weight in a distant band can pull a mark far out, and the centre too.", "Densities of states are of both spins, and are converged to about 5%, except beside narrow peaks and in dips. Those at the Fermi level are averaged over about 0.1 eV, so beside a steep edge they take in its tail.", "The rest of the states lies in shells that aren't named, such as most elements' outer s, or in no orbital, as between the atoms. Most metals' empty p shells aren't projected on, so their neighbours' counts and shares take in part of that weight.", "The d shell of La is wide enough to take in part of the neighbours' states, so its weight in the filled states and at the Fermi level can be too high.", "The f shell of La is empty in the free atom, so its count is mixed in from other states, and its weight in the filled states and at the Fermi level depends much on the projection.", "These states are calculated without spin–orbit coupling, which would split Ir 5d."], "values": {"filled_shells": {"La 5d": {"electrons_per_atom": 2.9, "centre_eV": -2.32, "lower_mark_eV": -6.2, "upper_mark_eV": -0.3}, "La 4f": {"electrons_per_atom": 0.2, "centre_eV": -1.5, "lower_mark_eV": -5.1, "upper_mark_eV": -0.2}, "Ir 5d": {"electrons_per_atom": 8.4, "centre_eV": -2.24, "lower_mark_eV": -4.3, "upper_mark_eV": -1.0}, "Zn 3d": {"electrons_per_atom": 9.9, "centre_eV": -7.36, "lower_mark_eV": -7.8, "upper_mark_eV": -6.9}}, "states_at_the_fermi_level_per_eV_per_atom": 0.57, "mean_states_per_eV_per_atom_in_ranges_from_the_fermi_level": {"−1.5 to 0 eV": 0.56, "−0.3 to 0 eV": 0.61, "0 to 0.3 eV": 0.47, "0 to 1.5 eV": 0.48}, "shares_at_the_fermi_level_percent": {"La 5d": 42, "Ir 5d": 13, "La 4f": 5, "Zn 3d": 1, "the rest": 39}, "states_at_the_fermi_level_per_eV_per_atom_of_its_element": {"La 5d": 1.12, "La 4f": 0.12, "Ir 5d": 0.54, "Zn 3d": 0.012}}, "structure": {"cell": {"a": 4.338, "b": 9.2, "c": 13.214}, "sites": [["La", "2a", 0, 0, 0], ["La", "4i", 0, 0, 0.3131], ["Ir", "4h", 0, 0.219, 0.5], ["Zn", "2d", 0.5, 0, 0.5], ["Zn", "8l", 0, 0.2826, 0.1199], ["Zn", "8l", 0, 0.3531, 0.3285]], "relaxed_in": "r²SCAN", "starting_structure": "a calculated one from the Alexandria database"}, "ground_state": {"method": "r²SCAN", "program": "our DFT code", "energy_above_hull_meV_per_atom": 61, "magnetic_order": "none"}, "notes_on_the_results": {"notes": ["Within 1.5 eV of the Fermi level the density of states, per eV and atom and averaged over about 0.1 eV, is highest (0.71) at the lower end of that range. Within 1.5 eV of the Fermi level it is lowest (0.36) at +1.35 eV."]}, "run_times": {"this_property": ["Our DFT code, r²SCAN single point with density of states (14 atoms, 9×9×9 k-mesh, 17×17×17 k-mesh for the density of states): 1.9 min on 16 vCPUs (AMD EPYC)."]}}